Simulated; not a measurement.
{"formula": "LaScO3", "space_group": "Pnma", "property": "relaxed structure and ground state", "method": {"name": "r²SCAN", "program": "dft", "in_general": "The crystal is relaxed with density functional theory in a plane-wave PAW code, using r²SCAN, a meta-GGA functional, with spin. DFT starts from a learned potential's guess (PET-MAD or PET-OMat) where that lies near the starting structure, and from the starting structure too where the guess goes far. A few collinear magnetic orders are tried wherever a moment survives, and the relaxation keeps the starting symmetry unless such an order lowers it. All this is at 0 K, for perfectly ordered crystals, without zero-point energy, spin–orbit coupling, a Hubbard U or long-range dispersion forces."}, "structure": {"cell": {"a": 5.796, "b": 8.097, "c": 5.678}, "sites": [["La", "4c", 0.0438, 0.25, 0.4891], ["Sc", "4a", 0, 0, 0], ["O", "4c", 0.4679, 0.25, 0.598], ["O", "8d", 0.2042, 0.5522, 0.7043]], "relaxed_in": "r²SCAN", "starting_structure": "a measured one from the Crystallography Open Database", "before_relaxation": {"space_group": "Pnma", "cell": {"a": 5.791, "b": 8.095, "c": 5.68}, "sites": [["La", "4c", 0.0428, 0.25, 0.49], ["Sc", "4a", 0, 0, 0], ["O", "4c", 0.4723, 0.25, 0.5968], ["O", "8d", 0.2042, 0.5521, 0.7073]]}}, "values": {"volume_Å3_per_atom": 13.32, "density_g_per_cm3": 5.78, "formation_energy_eV_per_atom": -3.833, "cohesive_energy_eV_per_atom": 7.13, "band_gap_eV": 4.5, "least_direct_gap_eV": 4.5, "magnetic_order": "none"}, "measured": ["Measured at an unlisted temperature: a = 5.791 Å, b = 8.095 Å and c = 5.680 Å (Liferovich and Mitchell, Journal of Solid State Chemistry 177, 2188, 2004; COD 1532823). The relaxed volume is 0.1% larger. In the measured cell, the relaxed fractional coordinates put every atom within 0.03 Å of its measured place."], "notes_on_the_results": {"notes": ["Relaxed LaScO₃: space group Pnma, 20 atoms in the primitive cell, 13.32 Å³ per atom, 5.78 g/cm³", "Neighbours: La has 8 O at 2.39 to 2.89 Å [2 more O at 3.36 to 3.39 Å]. Sc has 6 O (2 at 2.10 and 4 at 2.11 Å) [ScO₆ octahedron]. O1 has 2 Sc at 2.11 Å (148° apart) and 2 La at 2.39 and 2.53 Å. O2 has 2 Sc at 2.10 and 2.11 Å (149° apart) and 3 La (1 at 2.42, 1 at 2.70 and 1 at 2.89 Å). The shortest La–Sc distance is 3.33 Å and La–La 3.97 Å.", "Formation energy: −3.833 eV per atom, from double hcp La (space group P6_3/mmc), hcp Sc (space group P6_3/mmc, ferromagnetic in r²SCAN, unlike the real metal; the moments lower it by about 40 meV per atom) and O₂ molecules.", "Magnetism: no moments survive from a start with parallel spins.", "Band gap (r²SCAN): 4.50 eV, direct, at Γ."]}, "run_times": {"this_calculation": ["r²SCAN single point, 2 runs (20 atoms): 14 s (36 k-points, spin-polarised) and 15 s (150 k-points) on 4 vCPUs (AMD EPYC).", "r²SCAN relaxation (20 atoms, 36 k-points, 5 steps): 15 s on 4 vCPUs (AMD EPYC).", "r²SCAN single point with band energies (20 atoms, 36 k-points, bands at 72 k-points): 9 s on 16 vCPUs (AMD EPYC).", "r²SCAN single point with band energies, 2 runs (20 atoms, 36 k-points): 11 s (bands at 15 k-points) and 14 s (bands at 19 k-points) on 4 vCPUs (AMD EPYC).", "Together these used 7.0 vCPU-minutes."]}}